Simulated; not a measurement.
{"formula": "BaCa2(AsO4)2", "space_group": "R-3", "property": "effective masses", "method": {"name": "r²SCAN without spin–orbit coupling or phonons, as the bare bands' conductivity masses, averaged over each edge's carriers at 300 K", "program": "The DFT code and BoltzTraP2 26.3.1", "known_error": "We have no test on bands as narrow as its holes', whose masses depend strongly on the functional, and whose real carriers often hop as small polarons, while in our tests the electrons' masses of 12 semiconductors were 8% off HSE06's."}, "notes": ["A carrier's mass is the harmonic mean over directions.", "The distance to the next band is the least at one k-point, among the states within 0.1 eV of the edge.", "Coordinates of k are in the reciprocal axes of the conventional cell.", "The remaining notes are on the crystal's structure and ground state.", "The gap in r²SCAN is typically 20 to 30% too narrow, by our tests."], "values": {"electron_mass_mₑ": 0.47, "electron_masses_by_direction_mₑ": {"in the ab plane": 0.47, "along c": 0.46}, "electron_density_of_states_mass_mₑ": 0.46, "effective_density_of_conduction_states_at_300_K_per_cm3": 7.8e+18, "conduction_bottom_at": "Γ", "distance_to_the_next_conduction_band_eV": 1.22, "hole_mass_mₑ": 7.8, "hole_masses_by_direction_mₑ": {"in the ab plane": 13, "along c": 4.3}, "hole_density_of_states_mass_mₑ": 13, "effective_density_of_valence_states_at_300_K_per_cm3": 1.2e+21, "valence_top_at": "zone-boundary point k = (0, 0, 1.5)", "distance_to_the_next_valence_band_eV": 0.0}, "structure": {"cell": {"a": 5.529, "c": 19.916}, "sites": [["Ba", "3a", 0, 0, 0], ["Ca", "6c", 0, 0, 0.2009], ["As", "6c", 0, 0, 0.4111], ["O", "6c", 0, 0, 0.3266], ["O", "18f", 0.0118, 0.4243, 0.227]], "relaxed_in": "r²SCAN", "starting_structure": "a calculated one, made by putting other elements into a structure from the Materials Project or the Crystallography Open Database and relaxing it with the learned potential PET-OMat"}, "ground_state": {"method": "r²SCAN", "program": "dft", "energy_above_hull_meV_per_atom": 19, "magnetic_order": "none"}, "notes_on_the_results": {"notes": ["Two bands meet at the valence top."]}, "run_times": {"this_property": ["r²SCAN single point with band energies (13 atoms, 4×4×4 k-mesh, bands at 56 k-points): 16 s on 4 vCPUs (AMD EPYC).", "r²SCAN single point with band energies, 4 runs (13 atoms, 4×4×4 k-mesh): from 7 s (bands at 105 k-points) to 15 s (bands at 320 k-points) on 16 vCPUs (AMD EPYC), summing to 41 s.", "BoltzTraP2, band interpolation and Boltzmann transport (13 atoms, 6 bands, 419 irreducible k-points): 7 s on 4 vCPUs (AMD EPYC).", "Together these used 12 vCPU-minutes."]}}